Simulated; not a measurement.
{"formula": "K2Cu5(OH)4Cl8·2H2O", "space_group": "Pc", "property": "magnetic ground state among collinear orders", "method": {"name": "r²SCAN+U (U = 3 eV on Cu)", "program": "dft", "known_error": "It can choose the wrong order, or give one to a crystal that really has none, and on three antiferromagnets of divalent Cu in our tests, r²SCAN with a U made the strongest coupling 1.3 to 1.9 times the measured one. Its competing phases and elements may have used any of our builds. Put on one zero, their energies agreed within 0.13 meV per atom in nine of ten, but about one magnetic run in fifty ended in another state."}, "notes": ["The moments are spins alone, and a site's is that within a sphere whose radius is about 0.4 of its atom's shortest bond.", "A label such as Cu3 counts that element's sites, in the structure's order.", "In our tests on five chlorides and bromides, the gap in r²SCAN with a U was up to 1.5 eV too narrow."], "caution": "Some of these results are doubtful; see the notes after them.", "values": {"magnetic_order": "ferrimagnetic", "kind_of_order_is_decided_in_this_method": true, "net_moment_μB_per_formula_unit": 1.0, "magnetisation_T": 0.026, "site_moments_μB": {"Cu3": 0.67, "Cu4": 0.7, "Cu2": -0.7, "Cu5": 0.64, "Cu1": -0.64, "O5": 0.03, "O4": -0.03, "O3": 0.03, "Cl5": 0.06, "Cl4": -0.06, "Cl6": 0.07, "Cl3": 0.07, "Cl7": 0.09, "Cl2": -0.09, "Cl8": 0.08, "Cl1": -0.07}, "list_of_orders": [{"order": "spins opposed in all of the Cu–Cu pairs at 2.94 Å, none at 3.23 Å, all at 5.99 Å, 2/3 at 6.02 Å, all at 6.72 Å and all at 7.48 Å", "energy_meV_per_magnetic_atom": -8.8}, {"order": "spins opposed in all of the Cu–Cu pairs at 2.94 Å, none at 3.23 Å, all at 5.99 Å, 2/3 at 6.02 Å, all at 6.72 Å and none at 7.48 Å", "energy_meV_per_magnetic_atom": -8.7}, {"order": "spins opposed in half of the Cu–Cu pairs at 2.94 Å, half at 3.23 Å, none at 5.99 Å, 2/3 at 6.02 Å, all at 6.72 Å and all at 7.48 Å", "energy_meV_per_magnetic_atom": -8.4}, {"order": "spins opposed in all of the Cu–Cu pairs at 2.94 Å, half at 3.23 Å, none at 5.99 Å, 1/3 at 6.02 Å, all at 6.72 Å and all at 7.48 Å", "energy_meV_per_magnetic_atom": -8.4}, {"order": "the ground state's order (spins opposed in all of the Cu–Cu pairs at 2.94 Å, half at 3.23 Å, none at 5.99 Å, 1/3 at 6.02 Å, none at 6.72 Å and all at 7.48 Å)", "energy_meV_per_magnetic_atom": -8.3}, {"order": "parallel spins", "energy_meV_per_magnetic_atom": 0}]}, "structure": {"cell": {"a": 11.639, "b": 6.524, "c": 11.753, "beta": 91.4}, "sites": [["K", "2a", 0, 0.1392, 0], ["K", "2a", 0.1636, 0.3547, 0.6341], ["Cu", "2a", 0.3692, 0.2417, 0.0105], ["Cu", "2a", 0.5731, 0.0918, 0.5526], ["Cu", "2a", 0.5859, 0.2533, 0.8129], ["Cu", "2a", 0.5983, 0.4082, 0.073], ["Cu", "2a", 0.8022, 0.2636, 0.6178], ["O", "2a", 0.0188, 0.3513, 0.2125], ["O", "2a", 0.1554, 0.1462, 0.4], ["O", "2a", 0.4969, 0.3894, 0.9312], ["O", "2a", 0.5044, 0.1643, 0.1075], ["O", "2a", 0.6671, 0.3365, 0.5187], ["O", "2a", 0.6717, 0.1121, 0.6948], ["H", "2a", 0.047, 0.2472, 0.265], ["H", "2a", 0.1826, 0.2848, 0.3872], ["H", "2a", 0.2171, 0.0623, 0.3723], ["H", "2a", 0.4693, 0.479, 0.4026], ["H", "2a", 0.4818, 0.1509, 0.1863], ["H", "2a", 0.6906, 0.3495, 0.4402], ["H", "2a", 0.7012, 0.0173, 0.2246], ["H", "2a", 0.9467, 0.3939, 0.2439], ["Cl", "2a", 0.2285, 0.3742, 0.9001], ["Cl", "2a", 0.2504, 0.1214, 0.1401], ["Cl", "2a", 0.4473, 0.3474, 0.6778], ["Cl", "2a", 0.4565, 0.1054, 0.3925], ["Cl", "2a", 0.7137, 0.3955, 0.2345], ["Cl", "2a", 0.7218, 0.1557, 0.9483], ["Cl", "2a", 0.9218, 0.3741, 0.4853], ["Cl", "2a", 0.9389, 0.1328, 0.7303]], "relaxed_in": "r²SCAN+U (U = 3 eV on Cu)", "starting_structure": "a measured one from the Crystallography Open Database"}, "ground_state": {"method": "r²SCAN+U", "program": "dft", "energy_above_hull_meV_per_atom": 1}, "notes_on_the_results": {"notes": ["By their coarse meshes of k-points, the list's energies can be several meV off.", "The crystal's relaxation began in space group P2_1/c with 58 atoms in the primitive cell, and didn't keep that symmetry.", "Spins are opposed in all of the Cu1–Cu4 pairs at 2.96 Å and in all of the Cu2–Cu5 pairs at 2.98 Å.", "This is the lowest state found from 79 collinear starts. The list's distances and energies, per Cu, are from rougher runs with fewer k-points, on the structure relaxed from parallel spins. With the two compared states relaxed and with the full k-points, this state lies 11.0 meV per Cu below parallel spins. The order that is lowest in the list ends 1.4 meV per Cu above this one. The list leaves out further states, from −8.2 up.", "The electrons with a U may settle in several states, and this is the lowest that a search found in this cell."]}}